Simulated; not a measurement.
{"formula": "Hf5Fe4Ni", "space_group": "P4/mmm", "property": "plasma frequency and Fermi velocity", "method": {"name": "r²SCAN", "program": "The DFT code and BoltzTraP2 26.3.1", "known_error": "In our tests on 28 metals, its plasma frequencies missed the measured ones by 13% in the median and were mostly too high, most of all in the magnets Fe and FeSn, at 1.7 and 2.6 times the measured."}, "notes": ["BoltzTraP2 interpolated the bands from 2079 irreducible k-points. The sums over the Fermi surface are at 300 K, without spin–orbit coupling, averaged over magnetic domains. The plasma frequency is Drude's, unscreened. All electrons are taken to have one mean free path λ, which isn't calculated. Correlations that make electrons heavier are left out.", "These are the figures of the magnetic order that is given, and can change much with that order.", "The remaining notes are on the crystal's structure and ground state.", "r²SCAN puts the magnetic metals Cr, Fe and Co too low in energy beside many of their compounds, so one that has been made can seem unstable, most of all where that element is among its competing phases.", "r²SCAN can give a metal moments that are too large, or that the real one lacks, and can choose the wrong order."], "caution": "The crystal's structure or ground state is in some doubt; see the notes after the results.", "values": {"plasma_frequency_eV": 3.19, "rms_fermi_velocity_1e5_m_per_s": 3.7, "resistivity_times_mean_free_path_1e-16_ohm_m2": 19.4, "lowest_plasma_frequency_eV": 2.47, "highest_plasma_frequency_eV": 3.49, "resistivity_times_mean_free_path_along_best_axis_1e-16_ohm_m2": 16.6, "resistivity_times_mean_free_path_along_worst_axis_1e-16_ohm_m2": 28.8}, "structure": {"cell": {"a": 3.146, "c": 15.725}, "sites": [["Hf", "1a", 0, 0, 0], ["Hf", "2g", 0, 0, 0.199], ["Hf", "2g", 0, 0, 0.3981], ["Fe", "2h", 0.5, 0.5, 0.1004], ["Fe", "2h", 0.5, 0.5, 0.3023], ["Ni", "1d", 0.5, 0.5, 0.5]], "relaxed_in": "r²SCAN", "starting_structure": "a calculated one from the Alexandria database"}, "ground_state": {"method": "r²SCAN", "program": "dft", "energy_above_hull_meV_per_atom": 65, "magnetic_order": "antiferromagnetic"}, "notes_on_the_results": {"notes": ["The plasma frequency is 3.49 eV in the ab plane and 2.47 along c, with a root mean square of 3.19. On their own k-mesh, these sums have 0.44 states per eV and atom at the Fermi level.", "The resistivity times λ is 16.6 × 10⁻¹⁶ Ω m² in the ab plane and 28.8 along c, with a harmonic mean of 19.4.", "The remaining notes are on the crystal's structure and ground state.", "In its magnetic order, a distortion strains the crystal by up to 0.8%, which is averaged out in the structure that is given."]}, "run_times": {"this_property": ["r²SCAN single point with band energies, 22 runs (20 atoms, 288 k-points, spin-polarised): from 93 s (bands at 128 k-points) to 3.5 min (bands at 297 k-points) on 16 vCPUs, summing to 51 min.", "BoltzTraP2, band interpolation and Boltzmann transport, 5 runs (20 atoms): from 4 s (24 bands, 64 irreducible k-points) to 36 s (26 bands, 2,079 irreducible k-points) on 4 vCPUs (AMD EPYC), summing to 62 s.", "Together these used 14 vCPU-hours."]}}